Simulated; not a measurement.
{"formula": "FePS", "space_group": "P2_1/c", "property": "point defect", "of": {"defect": "As on S's site"}, "method": {"name": "r²SCAN supercell at one k-point, searched from several starting structures in PBEsol, corrected for its size, and set against HSE06's band edges", "program": "VASP 6.6.1, with our DFT code for the band edges and the permittivity, and pydefect 0.10.1 for the correction", "known_error": "Twenty-four acceptors' levels were 0.26 eV from measured ones on average, and mostly too deep; formation energies were 0.5 eV off for Schottky and Frenkel pairs, nearly all in halides, and a like calculation of neutral oxygen vacancies was 0.8 eV off."}, "notes": ["Charges from +1 to −1 were calculated, in a supercell of 72 atoms whose images lie 10.5 Å apart. There, at one mean-value k-point, away from Γ, VASP relaxed nine defect structures with PBEsol, and then, with r²SCAN, the best at each charge that the defect held. A relaxation stops, often at its first step in the second functional, once it is predicted to gain under 4 meV more in the first or 8 meV in the second, and that gain is counted. One that runs out of steps may have up to 50 meV left. The size correction (after Kumagai and Oba) uses a static permittivity of 27 to 31 by axis."], "caution": "The crystal's structure or ground state is in some doubt; see the notes after the results.", "values": {"host_band_gap_eV": 1.2, "stable_charges": [1, -1], "further_charges_may_be_stable": true, "transition_levels": [{"charges": "+1/-1", "above_valence_band_eV": 0.63, "below_conduction_band_eV": 0.56}], "formation_energy_with_fermi_level_at_valence_band_top_eV": {"+1": 0.37, "0": 1.03, "-1": 1.64}, "formation_energy_with_fermi_level_in_mid_gap_eV": 0.97, "growth_for_these_energies": {"favours_the_defect": "most", "chemical_potentials_from_elements_at_0_K_eV": {"As": 0.0, "S": -0.38}, "in_equilibrium_with": ["the phases into which the crystal would decompose, in its place", "elemental As", "solid FeS₂ from the Materials Project", "solid Fe₄S₅ from Alexandria"]}, "unpaired_electrons": {"+1": 2, "-1": 0}}, "structure": {"cell": {"a": 5.5, "b": 5.489, "c": 5.544, "beta": 111.11}, "sites": [["Fe", "4e", 0.2235, 0.0008, 0.2075], ["P", "4e", 0.3524, 0.6264, 0.1266], ["S", "4e", 0.1596, 0.1255, 0.8162]], "relaxed_in": "r²SCAN", "starting_structure": "a calculated one from the Materials Project"}, "ground_state": {"method": "r²SCAN", "program": "our DFT code", "energy_above_hull_meV_per_atom": 37, "magnetic_order": "none"}, "notes_on_the_results": {"notes": ["Aligned by the mean electrostatic potential, HSE06's valence-band top lies 0.45 eV below r²SCAN's, and its conduction-band bottom 0.09 eV above r²SCAN's, whose gap is 0.65 eV with the supercell's settings. Unless it is said below, a deep level stays put while those edges move, so its depth changes by that edge's shift.", "The level (+1/−1) takes more than one electron at once, but there the charge 0 lies 0.03 eV higher, so near that a negative U isn't shown.", "At a charge of −1, it has 3 Fe at 2.28 Å and 1 P at 2.27 Å, where S had 3 Fe at 2.19 Å and 1 P at 2.22 Å. At a charge of +1, with two unpaired electrons and 69% of the atoms' spin on four Fe, it has 3 Fe at 2.27 to 2.31 Å and 1 P at 2.27 Å, where S had 3 Fe at 2.19 Å and 1 P at 2.22 Å.", "These energies put the crystal 15 meV per atom above its competing phases of other formulas, which is within the functional's error, so it is taken as level with them, which narrows the chemical potentials' range or fixes them.", "The following capture's numbers are only for information, and aren't settled, since its level may in truth be shallow. At a charge of −1 the defect can capture a hole from the valence-band top, which frees 0.60 eV. The atoms then move, by 0.9 amu^½ Å in mass-weighted distance, and give 0.12 eV to phonons, so the emission peaks at 0.49 eV. Of that relaxation, 0.02 eV is the correction for the cell's size, mostly for the ions' polarisation beyond it. The motion and its forces are only those within the cell. By the forces that set off that motion, the phonons' mean energy is 40 meV, and so the Huang–Rhys factor is 3.0. That makes the band 0.16 eV wide at half its height in the cold, and 0.20 eV at 300 K. The two states' parabolas cross 0.50 eV up, which is the classical barrier to capture without light. Any error in HSE06's gap passes into these energies. This capture is at the level (0/−1), 0.60 eV above the valence-band top and 0.59 eV below the conduction-band bottom. That isn't among the levels above, since the state at a charge of 0 misses being stable by 0.03 eV where it comes nearest. In that state, with one unpaired electron and 47% of the atoms' spin on one Fe, it has 3 Fe at 2.24 to 2.29 Å and 1 P at 2.27 Å, where S had 3 Fe at 2.19 Å and 1 P at 2.22 Å.", "Each charge's spin was chosen at a k-point that splits degenerate levels, and in PBEsol unless another came close there, so a higher one may be the true one. Only the nearest neighbours are listed, so longer bonds may be left out. HSE06 may make the gap of a non-magnetic compound of Fe far too wide, as it does pyrite's by over 1 eV, so levels may lie nearer one edge or both than is given. The edges' error also passes into the formation energies of charged states, and of those with a shallow or localised carrier.", "The remaining notes are on the crystal's structure and ground state.", "The crystal lies 37 meV per atom above another structure of this formula, one from our own calculations in space group P2_1/c too but with its atoms arranged differently.", "At its size, the gap in r²SCAN is typically 20 to 40% too narrow, by our tests, and can be under half the real one."]}, "run_times": {"this_property": ["Our DFT code, r²SCAN single point (12 atoms, 72 k-points): 7 s on 4 vCPUs (AMD EPYC).", "Our DFT code, HSE06 single point with band energies (12 atoms, 96 k-points, bands at 4 k-points): 2.2 min on 16 vCPUs (AMD EPYC).", "Our DFT code, r²SCAN single point with band energies (12 atoms, 144 k-points, bands at 4 k-points): 12 s on 4 vCPUs (AMD EPYC).", "Our DFT code, r²SCAN DFPT Γ-point phonons, permittivity and Born charges with their ground state (12 atoms, 150 k-points, further k-points of its own for the field's response): 37 s on 16 vCPUs (AMD EPYC).", "pydefect, finite-size charge corrections, 10 runs: 2 to 3 s each on 4 vCPUs (AMD EPYC), summing to 24 s.", "Its runs, timed or not, include those on the perfect crystal, and any on an element, but not those behind its hull of competing phases."]}}